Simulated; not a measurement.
{"formula": "CsCaAlTe3", "space_group": "Cmcm", "property": "relaxed structure and formation energy", "method": {"name": "r²SCAN+rVV10", "program": "dft"}, "notes": ["A learned potential took the relaxation's first steps, and DFT finished it. No distortion of lower symmetry was looked for, except any that an order of spins or orbitals brings, so the crystal may be unstable against one.", "The values with spin–orbit coupling rest on a further run, with no atom moved. All the others leave it out.", "The hull is built from a list of measured and predicted phases of these elements, in the same method. Most of those were relaxed by a learned potential and then loosely by DFT, which in a few left the potential's cell as it was.", "A label such as Te1 counts that element's sites, in the structure's order.", "The formation energy is relative to bcc Cs, fcc Ca, fcc Al and trigonal Te.", "Our list of phases has no other structure of this formula, so none was compared.", "The gap in r²SCAN+rVV10 is typically 20 to 30% too narrow, by our tests.", "With spin–orbit coupling a gap in r²SCAN+rVV10 is usually too narrow, so it needn't be nearer the real one than the gap without."], "values": {"formation_energy_eV_per_atom": -1.282, "energy_above_hull_meV_per_atom": 27, "cohesive_energy_eV_per_atom": 3.66, "band_gap_eV": 1.66, "gap_is_direct": true, "least_direct_gap_eV": 1.66, "density_g_per_cm3": 4.32, "volume_Å3_per_atom": 37.31, "magnetic_order": "none", "formation_energy_with_spin_orbit_eV_per_atom": -1.274, "band_gap_with_spin_orbit_eV": 1.52, "least_direct_gap_with_spin_orbit_eV": 1.52, "dimensions_of_bonding": 3, "is_polar": false, "nearest_neighbours_Å": {"Al–Te": 2.58, "Ca–Te": 3.14, "Cs–Te": 3.85}, "neighbours": {"Cs": "8 Te (2 at 3.85, 4 at 3.86 and 2 at 4.27 Å) and 2 Al at 4.24 Å", "Ca": "6 Te (2 at 3.14 and 4 at 3.16 Å) [CaTe₆ octahedron, angles 87 to 93°]", "Al": "4 Te (2 at 2.58 and 2 at 2.76 Å) [AlTe₄ tetrahedron, angles 106 to 118°]", "Te1": "2 Al at 2.76 Å (106° apart), 2 Ca at 3.14 Å and 2 Cs at 3.85 Å", "Te2": "1 Al at 2.58 Å, 2 Ca at 3.16 Å and 3 Cs (2 at 3.86 and 1 at 4.27 Å)"}, "shortest_distances_of_other_pairs_Å": {"Ca–Al": 3.81}, "lowest_mixture_of_other_formulas": [{"formula": "CsAlTe2", "space_group": "C2/c", "share_of_atoms": 0.667, "formation_energy_eV_per_atom": -1.0, "structure_is_from": "Alexandria"}, {"formula": "CaTe", "space_group": "Fm-3m", "share_of_atoms": 0.333, "formation_energy_eV_per_atom": -1.927, "structure_is_from": "the Materials Project"}], "energy_above_that_mixture_meV_per_atom": 27}, "structure": {"cell": {"a": 4.4, "b": 16.898, "c": 12.045}, "sites": [["Cs", "4c", 0, 0.2609, 0.25], ["Ca", "4a", 0, 0, 0], ["Al", "4c", 0, 0.5466, 0.25], ["Te", "4c", 0, 0.9477, 0.25], ["Te", "8f", 0, 0.3743, 0.567]], "relaxed_in": "r²SCAN+rVV10", "before_relaxation": {"source": "a calculated one from the Open Quantum Materials Database", "space_group": "Cmcm", "cell": {"a": 4.449, "b": 17.455, "c": 12.283}, "sites": [["Cs", "4c", 0, 0.2557, 0.25], ["Ca", "4a", 0, 0, 0], ["Al", "4c", 0, 0.5421, 0.25], ["Te", "4c", 0, 0.946, 0.25], ["Te", "8f", 0, 0.3795, 0.5702]]}}, "notes_on_the_results": {"notes": ["Through its 6 Te, Ca shares edges with 2 Ca and 4 Al, and corners with 2 Ca (Ca–Te–Ca 147°). Through its 4 Te, Al shares edges with 4 Ca, and corners with 2 Al (Al–Te–Al 106°). That count leaves out Cs.", "No moments survive from a start with parallel spins.", "The band gap is direct, at Γ."], "on_the_method": {"known_error": "On compounds with a large volume per atom in our tests, it missed measured formation enthalpies by 0.06 eV per atom and volumes by 1.7% on average. Its competing phases and elements may have used any of our builds. Put on one zero, their energies agreed within 0.13 meV per atom in nine of ten, but about one magnetic run in fifty ended in another state."}}, "run_times": {"relaxation_and_ground_state": ["The learned potential PET-MAD, first guess at the structure, which DFT may not use (12 atoms): 10 s on 4 vCPUs (AMD EPYC).", "r²SCAN+rVV10 single point, 2 runs (12 atoms): 13 s (20 k-points) and 31 s (24 k-points, spin-polarised) on 4 vCPUs (Intel Xeon).", "r²SCAN+rVV10 relaxation, 2 runs (12 atoms): 12 s (120 k-points, 2 steps) and 14 s (24 k-points, 7 steps) on 16 vCPUs (Intel Xeon).", "r²SCAN+rVV10 single point with band energies (12 atoms, 24 k-points, bands at 48 k-points): 11 s on 16 vCPUs (Intel Xeon).", "r²SCAN+rVV10 single point with band energies (12 atoms, 24 k-points, bands at 4 k-points): 16 s on 4 vCPUs (Intel Xeon).", "r²SCAN+rVV10+SOC single point with band energies, 2 runs (12 atoms, 20 k-points): 15 s (bands at 7 k-points) and 17 s (with a search for the band edges over many further k-points) on 16 vCPUs (Intel Xeon).", "Together these used 23 vCPU-minutes."]}}